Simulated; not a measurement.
{"material": "amorphous Sc₀.₈Si₀.₂O₁.₆ on monolayer WS₂", "family": "amorphous insulators on monolayer channels", "design": {"channel": "WS2", "host": "Sc", "guest": "Si", "share": 0.2, "nitrogen": 0}, "what": "one periodic stack of amorphous Sc₀.₈Si₀.₂O₁.₆ and monolayer WS₂, with two interfaces", "formula": "Sc36W12H8O76S24Si9", "method": "A stack is periodic, with one perfect trigonal prismatic sheet of 12 formula units between the two faces of a film of the insulator. The film was melted and quenched alone by the learned potential PET-MAD, with every mass set to 25 u, and four hydrogens on each face, which extra anions balance (two H₂O in an oxide). Restraints kept it within 21 Å, the anions apart, and each hydrogen on an anion near its face. That potential, with D3's dispersion, laid the sheet on the film and set the stack's height. Then r²SCAN+rVV10 relaxed its atoms for up to about eight steps at Γ, and r²SCAN at one other k-point lined up the sheet and the film's middle by the potentials at their atoms. The insulator's edges are medians over 6 cells of the glass alone, which PET-MAD quenched and r²SCAN relaxed. They are from PBE0 with 1/ε∞ of exact exchange, in one snapshot of PET-MAD's zero-point and 300 K vibrations. The sheet is cut from the 2H crystal, as r²SCAN+rVV10 relaxes that. Its edges are the free sheet's in HSE06, each moved as spin–orbit coupling moves r²SCAN's. The code is our DFT code, but for the crystal, the spin–orbit shifts and the glass's ε∞, which are VASP's.", "check_against_measurements": {"summary": "This method failed its check, against 20 barriers for holes by photoemission on MoS₂ and WS₂ of one or more layers. A change of insulator was 1.31 eV off (root mean square), where 0.5 was allowed and predicting no change gives 1.28. The values were 1.0 eV off, and the worst, one each of TiO₂ and ZnO, 2.5 eV. Three changes of channel on silica were 0.95 eV off, against 0.57. Six conduction edges by internal photoemission were from 0.4 eV too low to 1.4 eV too high. These figures are from before hydrogen was tethered to the anions in the melt. The channel's gap, which the barrier for electrons subtracts, is unchecked, as are the density, the permittivity and the bonds.", "properties": {}}, "caveats": ["The barriers rest on the dipoles of the film's faces, which the potential and the assumed amount of hydrogen set, and the standard errors leave that out. The potential feels no long-range field, and nothing keeps a film unpolarised. So a stack's barriers are for the film's middle, between faces whose own can differ by 2 eV. An insulator that is grown on a sheet may meet it quite differently, and its screening of the sheet's gap isn't included.", "A stack has a gap if r²SCAN gives it over 0.3 eV at its one k-point. The others are averaged in, and the mean is unsound if they are the majority.", "By our own rule, a cell is partly crystallised if its cations' strongest Bragg peak is over half a perfect crystal's. Glassy ones have 0.15 to 0.4 of it, and some lie between.", "The hybrid's gaps of these glasses can miss those of real films by about 2 eV either way. Silica's is 9.9 eV against a measured 8.9 (Afanas'ev and Stesmans, 2000).", "The quick quench leaves defects in some films, such as molecules of water, or silicon with under four anions."], "this_stack": {"electron_barrier_ev": 2.32, "hole_barrier_ev": 2.078, "r2scan_gap_at_one_k_point_ev": 2.394}, "mean_of_all_stacks": {"electron_barrier_ev": 2.26, "hole_barrier_ev": 2.135, "percent_with_a_gap": 100.0}, "partly_crystallised": false, "strongest_bragg_peak_of_the_cations": 0.414, "closest_pair_across_without_hydrogen": {"atoms": "S–O", "angstrom": 2.86}, "hydrogens_on_no_anion": 0, "oxygens_with_two_or_more_hydrogens": 0, "silicons_with_under_four_anions": 0, "quench_ps": 14.7, "structure_from_learned_potential": {"lattice_angstrom": [[10.97, 0.0, 0.0], [-5.485, 9.5, 0.0], [0.0, 0.0, 23.053]], "sites_fractional": [["W", 0.1714, 0.6555, 0.0639], ["S", 0.837, 0.321, 0.9971], ["S", 0.8387, 0.3245, 0.1327], ["W", 0.3375, 0.9885, 0.0657], ["S", 0.0049, 0.6564, 0.9961], ["S", 0.0043, 0.6575, 0.1305], ["W", 0.1712, 0.1562, 0.0643], ["S", 0.8375, 0.8233, 0.996], ["S", 0.8369, 0.8213, 0.1319], ["W", 0.3373, 0.4895, 0.0632], ["S", 0.0043, 0.1559, 0.997], ["S", 0.0054, 0.1566, 0.1331], ["W", 0.5049, 0.8227, 0.0643], ["S", 0.1701, 0.489, 0.9959], ["S", 0.1723, 0.4906, 0.1318], ["W", 0.5046, 0.3218, 0.0646], ["S", 0.173, 0.9902, 0.9967], ["S", 0.1704, 0.9897, 0.1323], ["W", 0.6717, 0.6566, 0.0634], ["S", 0.339, 0.322, 0.9961], ["S", 0.3379, 0.324, 0.131], ["W", 0.8383, 0.9891, 0.065], ["S", 0.505, 0.6572, 0.9959], ["S", 0.504, 0.6555, 0.1307], ["W", 0.6719, 0.1554, 0.0659], ["S", 0.3382, 0.8232, 0.997], ["S", 0.3378, 0.8211, 0.1326], ["W", 0.8383, 0.489, 0.0639], ["S", 0.5049, 0.1526, 0.9993], ["S", 0.5049, 0.1566, 0.1332], ["W", 0.0042, 0.8239, 0.0638], ["S", 0.6713, 0.4881, 0.9965], ["S", 0.6722, 0.4904, 0.1313], ["W", 0.005, 0.323, 0.0648], ["S", 0.6719, 0.9899, 0.9973], ["S", 0.6711, 0.9881, 0.1332], ["O", 0.2061, 0.7626, 0.5893], ["Sc", 0.2244, 0.9802, 0.7463], ["Sc", 0.8861, 0.3395, 0.3531], ["O", 0.5239, 0.2577, 0.8901], ["O", 0.9861, 0.1621, 0.7837], ["O", 0.2495, 0.2217, 0.4247], ["O", 0.5255, 0.7147, 0.7479], ["O", 0.1514, 0.9879, 0.5895], ["O", 0.3634, 0.5557, 0.5827], ["O", 0.6864, 0.1643, 0.6764], ["Sc", 0.9048, 0.3112, 0.6236], ["O", 0.699, 0.296, 0.8073], ["Sc", 0.7234, 0.9699, 0.326], ["O", 0.1434, 0.3469, 0.3621], ["O", 0.9869, 0.9993, 0.371], ["Sc", 0.9364, 0.7252, 0.7707], ["Sc", 0.3197, 0.1557, 0.4894], ["O", 0.5271, 0.2983, 0.4714], ["O", 0.331, 0.0012, 0.6697], ["Sc", 0.9646, 0.0103, 0.7353], ["Sc", 0.563, 0.792, 0.574], ["Sc", 0.7478, 0.663, 0.5658], ["O", 0.631, 0.7098, 0.5115], ["O", 0.5125, 0.1762, 0.595], ["Sc", 0.2281, 0.6176, 0.5384], ["Si", 0.0277, 0.6605, 0.3094], ["O", 0.4243, 0.8042, 0.5224], ["Sc", 0.242, 0.5658, 0.3829], ["O", 0.9346, 0.567, 0.7217], ["Sc", 0.3714, 0.3055, 0.7468], ["Sc", 0.4981, 0.6002, 0.8247], ["Sc", 0.3622, 0.7695, 0.775], ["O", 0.6864, 0.2573, 0.3165], ["Si", 0.61, 0.2551, 0.6543], ["O", 0.6461, 0.7224, 0.64], ["O", 0.7937, 0.7194, 0.4128], ["Si", 0.9056, 0.0297, 0.57], ["Si", 0.6057, 0.9971, 0.6952], ["O", 0.9248, 0.9537, 0.639], ["Sc", 0.3029, 0.1581, 0.6362], ["O", 0.8995, 0.8806, 0.5398], ["O", 0.6377, 0.7472, 0.3387], ["Si", 0.4036, 0.4305, 0.5888], ["Sc", 0.1848, 0.0166, 0.3735], ["O", 0.0689, 0.8152, 0.3344], ["Sc", 0.3821, 0.9433, 0.5966], ["O", 0.9485, 0.7194, 0.5979], ["Sc", 0.1052, 0.2841, 0.448], ["Sc", 0.4151, 0.9213, 0.4502], ["O", 0.5292, 0.8163, 0.2643], ["O", 0.6038, 0.0899, 0.4467], ["O", 0.3493, 0.3797, 0.6558], ["O", 0.5044, 0.2775, 0.6933], ["O", 0.0579, 0.8333, 0.6897], ["O", 0.1823, 0.1254, 0.7056], ["O", 0.486, 0.3296, 0.2372], ["O", 0.2489, 0.6569, 0.7025], ["Sc", 0.0806, 0.6543, 0.6605], ["Sc", 0.6508, 0.5093, 0.4323], ["O", 0.7387, 0.989, 0.5577], ["O", 0.7814, 0.5391, 0.5076], ["Sc", 0.5712, 0.7334, 0.43], ["Sc", 0.5732, 0.2211, 0.3943], ["O", 0.053, 0.4199, 0.8189], ["Sc", 0.106, 0.8271, 0.524], ["O", 0.5653, 0.4714, 0.5786], ["Si", 0.6664, 0.7785, 0.7069], ["O", 0.4703, 0.5265, 0.4183], ["O", 0.7366, 0.9494, 0.4186], ["Sc", 0.6568, 0.4074, 0.285], ["Sc", 0.892, 0.4372, 0.788], ["Sc", 0.2256, 0.4785, 0.672], ["O", 0.5091, 0.977, 0.7508], ["O", 0.8581, 0.5973, 0.2956], ["O", 0.3275, 0.6261, 0.8398], ["O", 0.9683, 0.1102, 0.499], ["O", 0.8628, 0.577, 0.8327], ["O", 0.1096, 0.9478, 0.4573], ["O", 0.3102, 0.2783, 0.5548], ["O", 0.4378, 0.9185, 0.8528], ["O", 0.1916, 0.4858, 0.4669], ["O", 0.2302, 0.1698, 0.3096], ["O", 0.2432, 0.3956, 0.7566], ["Sc", 0.779, 0.1202, 0.4832], ["Sc", 0.9188, 0.4672, 0.4736], ["O", 0.1208, 0.669, 0.2529], ["O", 0.0852, 0.4928, 0.6081], ["O", 0.3752, 0.05, 0.3957], ["O", 0.6196, 0.606, 0.8836], ["Si", 0.5174, 0.6673, 0.2899], ["O", 0.0548, 0.5569, 0.3527], ["Sc", 0.6529, 0.3463, 0.5437], ["O", 0.4033, 0.7585, 0.4024], ["O", 0.3648, 0.551, 0.3123], ["O", 0.3275, 0.9809, 0.5141], ["O", 0.0423, 0.9306, 0.7904], ["O", 0.584, 0.5936, 0.2484], ["O", 0.1811, 0.7872, 0.7905], ["Sc", 0.5202, 0.1249, 0.822], ["O", 0.0184, 0.3544, 0.7066], ["O", 0.8706, 0.1691, 0.3155], ["O", 0.8163, 0.3027, 0.5326], ["Sc", 0.8598, 0.7883, 0.3302], ["O", 0.5235, 0.4492, 0.7932], ["O", 0.7259, 0.9538, 0.7087], ["O", 0.3611, 0.1418, 0.7932], ["O", 0.7936, 0.7751, 0.7397], ["Sc", 0.9052, 0.9173, 0.452], ["O", 0.972, 0.184, 0.6023], ["Si", 0.0165, 0.8758, 0.6285], ["O", 0.0913, 0.6555, 0.4869], ["O", 0.5478, 0.384, 0.3559], ["O", 0.9195, 0.2875, 0.4319], ["Si", 0.0743, 0.3262, 0.7705], ["O", 0.7802, 0.4168, 0.4088], ["O", 0.8572, 0.9376, 0.2784], ["O", 0.5193, 0.9006, 0.6399], ["Sc", 0.3467, 0.3601, 0.3567], ["Sc", 0.0309, 0.1332, 0.3049], ["Sc", 0.6575, 0.4575, 0.8558], ["O", 0.7497, 0.3873, 0.6279], ["H", 0.3955, 0.2496, 0.247], ["H", 0.4664, 0.8165, 0.235], ["H", 0.0938, 0.6898, 0.2158], ["H", 0.5174, 0.4975, 0.2335], ["H", 0.4116, 0.8789, 0.8911], ["H", 0.2281, 0.5496, 0.8389], ["H", 0.4328, 0.2363, 0.9043], ["H", 0.1889, 0.8112, 0.8312]]}, "structure_after_r2scan": {"lattice_angstrom": [[10.97, 0.0, 0.0], [-5.485, 9.5, 0.0], [0.0, 0.0, 23.053]], "sites_fractional": [["W", 0.1507, 0.6143, 0.0642], ["S", 0.8167, 0.2804, 0.9961], ["S", 0.8183, 0.2821, 0.1326], ["W", 0.3172, 0.9478, 0.0656], ["S", 0.9845, 0.6152, 0.9959], ["S", 0.9834, 0.614, 0.1318], ["W", 0.1507, 0.1146, 0.0641], ["S", 0.8176, 0.7819, 0.9959], ["S", 0.8176, 0.7814, 0.1329], ["W", 0.3169, 0.4481, 0.0636], ["S", 0.9841, 0.1145, 0.9962], ["S", 0.9849, 0.1155, 0.1326], ["W", 0.4847, 0.782, 0.0642], ["S", 0.1503, 0.4481, 0.9956], ["S", 0.151, 0.4479, 0.1323], ["W", 0.4845, 0.2813, 0.0649], ["S", 0.1515, 0.9477, 0.9965], ["S", 0.1494, 0.9478, 0.133], ["W", 0.6517, 0.6162, 0.0642], ["S", 0.3181, 0.2809, 0.9959], ["S", 0.3164, 0.2815, 0.1316], ["W", 0.8181, 0.9479, 0.0646], ["S", 0.4847, 0.6156, 0.996], ["S", 0.4827, 0.6144, 0.1314], ["W", 0.651, 0.1146, 0.065], ["S", 0.3176, 0.7823, 0.9966], ["S", 0.3181, 0.7806, 0.1326], ["W", 0.8181, 0.4481, 0.064], ["S", 0.4829, 0.1121, 0.9981], ["S", 0.4846, 0.1154, 0.1336], ["W", 0.9834, 0.7814, 0.0643], ["S", 0.6514, 0.4493, 0.9969], ["S", 0.6529, 0.4493, 0.1322], ["W", 0.9844, 0.2817, 0.0641], ["S", 0.6517, 0.9488, 0.9964], ["S", 0.6515, 0.948, 0.1327], ["O", 0.2232, 0.773, 0.5865], ["Sc", 0.2323, 0.9911, 0.7479], ["Sc", 0.8839, 0.3524, 0.3533], ["O", 0.5445, 0.2623, 0.8905], ["O", 0.9875, 0.1692, 0.7842], ["O", 0.2545, 0.2342, 0.4248], ["O", 0.5339, 0.7252, 0.7473], ["O", 0.1683, 0.9996, 0.5893], ["O", 0.3728, 0.5697, 0.5808], ["O", 0.6878, 0.1743, 0.6757], ["Sc", 0.9061, 0.3226, 0.6225], ["O", 0.7046, 0.3045, 0.8008], ["Sc", 0.7206, 0.977, 0.3322], ["O", 0.1437, 0.3549, 0.3611], ["O", 0.9887, 0.0137, 0.3744], ["Sc", 0.944, 0.7346, 0.7688], ["Sc", 0.3229, 0.1636, 0.489], ["O", 0.5313, 0.3081, 0.4716], ["O", 0.3413, 0.0178, 0.672], ["Sc", 0.9729, 0.0208, 0.7351], ["Sc", 0.5695, 0.8019, 0.5724], ["Sc", 0.7567, 0.6734, 0.5682], ["O", 0.647, 0.721, 0.5116], ["O", 0.5148, 0.1905, 0.5963], ["Sc", 0.237, 0.6254, 0.5356], ["Si", 0.0318, 0.6767, 0.3077], ["O", 0.442, 0.8014, 0.509], ["Sc", 0.2403, 0.5744, 0.3798], ["O", 0.9425, 0.581, 0.7177], ["Sc", 0.3764, 0.3163, 0.7497], ["Sc", 0.5232, 0.6236, 0.8275], ["Sc", 0.3686, 0.775, 0.7747], ["O", 0.6904, 0.2805, 0.3145], ["Si", 0.614, 0.269, 0.6555], ["O", 0.6549, 0.7346, 0.639], ["O", 0.8095, 0.7284, 0.4126], ["Si", 0.9116, 0.0425, 0.5701], ["Si", 0.609, 0.0064, 0.693], ["O", 0.9385, 0.9703, 0.6393], ["Sc", 0.3094, 0.1752, 0.6377], ["O", 0.9103, 0.8946, 0.5421], ["O", 0.6398, 0.7548, 0.3432], ["Si", 0.4089, 0.4423, 0.5881], ["Sc", 0.1857, 0.0298, 0.374], ["O", 0.0721, 0.8293, 0.3346], ["Sc", 0.3852, 0.9623, 0.5987], ["O", 0.9631, 0.7335, 0.5967], ["Sc", 0.1072, 0.2928, 0.4469], ["Sc", 0.4203, 0.9347, 0.4448], ["O", 0.5319, 0.8254, 0.2678], ["O", 0.6131, 0.1006, 0.4377], ["O", 0.3526, 0.3919, 0.655], ["O", 0.5092, 0.2931, 0.6943], ["O", 0.0689, 0.8481, 0.6887], ["O", 0.1906, 0.138, 0.7076], ["O", 0.4761, 0.3405, 0.241], ["O", 0.2553, 0.6662, 0.7017], ["Sc", 0.0903, 0.668, 0.6579], ["Sc", 0.655, 0.5274, 0.4341], ["O", 0.7438, 0.9985, 0.5577], ["O", 0.7872, 0.5492, 0.5091], ["Sc", 0.5556, 0.7427, 0.4371], ["Sc", 0.5769, 0.2385, 0.3929], ["O", 0.0559, 0.4285, 0.8192], ["Sc", 0.1181, 0.8371, 0.5225], ["O", 0.5706, 0.4828, 0.5787], ["Si", 0.6737, 0.7902, 0.7059], ["O", 0.4723, 0.5399, 0.4213], ["O", 0.7362, 0.9517, 0.4229], ["Sc", 0.6567, 0.4269, 0.2837], ["Sc", 0.8989, 0.4448, 0.7822], ["Sc", 0.2253, 0.4843, 0.6725], ["O", 0.5125, 0.9824, 0.749], ["O", 0.863, 0.6129, 0.2934], ["O", 0.3418, 0.6328, 0.8398], ["O", 0.9709, 0.1208, 0.4989], ["O", 0.8697, 0.5831, 0.8288], ["O", 0.117, 0.9607, 0.4585], ["O", 0.3155, 0.2895, 0.5546], ["O", 0.4473, 0.9239, 0.8515], ["O", 0.1979, 0.496, 0.4644], ["O", 0.2285, 0.1798, 0.3097], ["O", 0.2421, 0.4006, 0.7548], ["Sc", 0.7816, 0.1296, 0.4821], ["Sc", 0.9198, 0.4758, 0.4749], ["O", 0.1339, 0.6986, 0.2521], ["O", 0.09, 0.5024, 0.6073], ["O", 0.3779, 0.0672, 0.3959], ["O", 0.6418, 0.6173, 0.8852], ["Si", 0.5227, 0.6782, 0.2933], ["O", 0.0553, 0.5664, 0.3478], ["Sc", 0.6545, 0.357, 0.5438], ["O", 0.3992, 0.7707, 0.395], ["O", 0.3684, 0.5584, 0.3124], ["O", 0.3401, 0.9896, 0.5125], ["O", 0.0489, 0.9398, 0.7902], ["O", 0.5912, 0.6067, 0.251], ["O", 0.1872, 0.7947, 0.7893], ["Sc", 0.5315, 0.1319, 0.8204], ["O", 0.0155, 0.3642, 0.7082], ["O", 0.8642, 0.1758, 0.3208], ["O", 0.8141, 0.3079, 0.5334], ["Sc", 0.8619, 0.7991, 0.3307], ["O", 0.5276, 0.4618, 0.7963], ["O", 0.7303, 0.9643, 0.7057], ["O", 0.3714, 0.1525, 0.7945], ["O", 0.8008, 0.7875, 0.7392], ["Sc", 0.9042, 0.921, 0.4536], ["O", 0.9759, 0.1968, 0.6025], ["Si", 0.0281, 0.8908, 0.627], ["O", 0.0971, 0.6638, 0.486], ["O", 0.5539, 0.4047, 0.3568], ["O", 0.9235, 0.3007, 0.4328], ["Si", 0.0751, 0.3333, 0.771], ["O", 0.783, 0.428, 0.4099], ["O", 0.8567, 0.9499, 0.2818], ["O", 0.5226, 0.9123, 0.6368], ["Sc", 0.3491, 0.3699, 0.3561], ["Sc", 0.028, 0.1448, 0.3078], ["Sc", 0.668, 0.4634, 0.8544], ["O", 0.7536, 0.4, 0.6285], ["H", 0.3855, 0.261, 0.2518], ["H", 0.4598, 0.8241, 0.2433], ["H", 0.1519, 0.775, 0.2264], ["H", 0.5198, 0.5127, 0.2357], ["H", 0.4187, 0.8821, 0.8893], ["H", 0.243, 0.5564, 0.84], ["H", 0.4539, 0.2401, 0.9058], ["H", 0.1895, 0.8143, 0.8303]]}, "definitions": "The barrier for holes is the channel's valence edge less the insulator's, and that for electrons is the insulator's conduction edge less the channel's. By our own rule, the glass's valence edge passes over one filled level for every 20 anions, which in oxides usually puts it 0.2 to 0.7 eV under the highest, and with nitrogen can put it further. Its conduction edge passes over up to as many empty levels that are spread over fewer than ten atoms.", "run_times": ["r²SCAN and HSE06 on the channel in our DFT code, 2 runs (3 to 12 atoms): 22 to 28 s each on 16 vCPUs (AMD EPYC, Intel Xeon).", "melt, quench and vibrations of the glass with PET-MAD, 6 runs (104 atoms): 2,207 to 3,698 s each on 4 vCPUs (AMD EPYC).", "r²SCAN relaxation of the glass in our DFT code, 6 runs (104 atoms): 106 to 353 s each on 16 vCPUs (AMD EPYC, Intel Xeon).", "levels of the glass in our DFT code, once with HSE06 and twice with dielectric-dependent PBE0, 6 runs (104 atoms): 241 to 476 s each on 16 vCPUs (AMD EPYC, Intel Xeon).", "melt and quench of the film with PET-MAD, 16 runs (129 atoms): 1,829 to 2,538 s each on 4 vCPUs (AMD EPYC).", "relaxation of the sheet on the film with PET-MAD and D3, 16 runs (165 atoms): 393 to 1,036 s each on 4 vCPUs (AMD EPYC).", "r²SCAN+rVV10 relaxation of the stack in our DFT code, 16 runs (165 atoms): 64 to 180 s each on 16 vCPUs (AMD EPYC, Intel Xeon)."]}